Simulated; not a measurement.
{"formula": "TbAl4", "space_group": "Imma", "property": "surface energy and work function", "of": {"face": "(0 0 1)", "termination": "2 Al, with TbAl at 1.16 Å beneath it as cut"}, "method": {"name": "r²SCAN on a slab", "program": "our DFT code", "known_error": "In our r²SCAN tests, work functions were 0.2 eV too low on average and up to 0.7 (37 faces of 16 crystals), and five elements' mean surface energies within 21% of measurement; compounds' are untested."}, "notes": ["The surface stress is rough: in our test on one face of a metal, it went from 0.8 to 1.9 N/m with the mesh and the thickness.", "The cut breaks 29.0 Al–Al (2.62 to 2.90 Å) and 14.5 Tb–Al (3.15 Å) bonds per nm², for the two new faces together.", "The slab is bare and stoichiometric. A learned potential (PET-OMat) chose its cut and starting positions, from which r²SCAN relaxed it. A reconstruction may have been missed, and no other thickness was tried.", "The remaining notes are on the crystal's structure and ground state.", "Tb is calculated as trivalent, with its 4f electrons held in the core, so their moment and levels are left out. Its PAW file is pslibrary's, regenerated with an added f projector that was set by agreement with VASP."], "structure": {"cell": {"a": 4.405, "b": 6.258, "c": 13.672}, "sites": [["Tb", "4e", 0, 0.25, 0.3875], ["Al", "4a", 0, 0, 0], ["Al", "4e", 0, 0.25, 0.6134], ["Al", "8h", 0, 0.0366, 0.8019]], "relaxed_in": "r²SCAN", "starting_structure": "a calculated one from the Materials Project", "slab": {"atoms": 20, "thickness_A": 13.7, "surface_cell": {"a": 4.4, "b": 6.26, "gamma": 90.0}}}, "values": {"surface_energy_J_per_m2": 1.32, "work_function_eV": 4.06, "tensile_surface_stress_averaged_over_directions_N_per_m": 1.9, "outer_atoms_move_out_from_slab_middle_A": {"Al": -0.01}}, "ground_state": {"method": "r²SCAN", "program": "our DFT code", "energy_above_hull_meV_per_atom": 13, "magnetic_order_without_4f_moments": "none"}, "notes_on_the_results": {"notes": ["Another cut of this face gives 1.26 J/m²."]}, "run_times": {"this_property": ["The learned potential PET-OMat, first guess at the structure, which DFT may not use (10 atoms): 10 s on 4 vCPUs (Intel Xeon).", "The learned potential PET-OMat, screening and relaxations of candidate slabs, 4 runs (at most 112 atoms): from 38 s (1 face) to 2.9 min (14 faces) on 16 vCPUs, summing to 5.2 min.", "Our DFT code, r²SCAN relaxation in a fixed cell (50 atoms, 18 k-points, cell with vacuum, 5 steps): 5 s on one H100 GPU.", "Our DFT code, r²SCAN relaxation in a fixed cell, 5 runs (cell with vacuum): from 10 s (20 atoms, 54 k-points, 4 steps) to 43 s (60 atoms, 25 k-points, 5 steps) on 16 vCPUs (AMD EPYC), summing to 2.5 min.", "Our DFT code, r²SCAN single point, 4 runs: from 59 s (10 atoms, 1,080 k-points) to 2.4 min (20 atoms, 630 k-points) on 4 vCPUs, summing to 7.1 min.", "Our DFT code, r²SCAN single point, 8 runs: from 15 s (20 atoms, 117 k-points, cell with vacuum) to 1.9 min (60 atoms, 49 k-points, cell with vacuum) on 16 vCPUs, summing to 6.2 min.", "Together these used 4.2 vCPU-hours and 5 s of an H100.", "These runs were for 6 cuts of its faces together."]}}